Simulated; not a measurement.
{"formula": "Bi6AsO12", "space_group": "R-3", "property": "relaxed structure and formation energy", "method": {"name": "r²SCAN", "program": "dft", "known_error": "On oxides and halides in our tests, it missed measured formation enthalpies by 0.07 eV per atom and volumes by 1% on average. Its competing phases and elements may have used any of our builds. Put on one zero, their energies agreed within 0.13 meV per atom in nine of ten, but about one magnetic run in fifty ended in another state."}, "notes": ["A learned potential took the relaxation's first steps, and DFT finished it. No distortion of lower symmetry was looked for, except any that an order of spins or orbitals brings, so the crystal may be unstable against one.", "The values with spin–orbit coupling rest on a further run, with no atom moved. All the others leave it out. In our tests on four compounds of Pb, formation energies lay 0.12 eV per atom below measured enthalpies on average without the coupling, and 0.03 below with it.", "The hull is built from a list of measured and predicted phases of these elements, in the same method. Most of those were relaxed by a learned potential and then loosely by DFT, which in a few left the potential's cell as it was.", "Without spin–orbit coupling, which lowers free atoms of Tl, Pb, Bi and Po, the cohesive energy is too high.", "The states at the Fermi level are averaged over about 0.1 eV.", "A label such as O1 counts that element's sites, in the structure's order.", "The formation energy is relative to rhombohedral Bi, black As (not its usual form) and O₂ molecules.", "Our list of phases has no other structure of this formula, so none was compared."], "structure": {"cell": {"a": 10.221, "c": 9.262}, "sites": [["Bi", "18f", 0.0488, 0.244, 0.6619], ["As", "3a", 0, 0, 0], ["O", "18f", 0.0404, 0.2073, 0.3914], ["O", "18f", 0.0426, 0.1693, 0.889]], "relaxed_in": "r²SCAN", "before_relaxation": {"source": "a calculated one from the Alexandria database", "space_group": "R-3", "cell": {"a": 10.224, "c": 9.448}, "sites": [["Bi", "18f", 0.0494, 0.2511, 0.6569], ["As", "3a", 0, 0, 0], ["O", "18f", 0.0404, 0.215, 0.3972], ["O", "18f", 0.0409, 0.173, 0.8905]]}}, "values": {"formation_energy_eV_per_atom": -1.203, "energy_above_hull_meV_per_atom": 111, "cohesive_energy_eV_per_atom": 3.87, "band_gap_eV": 0.0, "states_at_fermi_level_per_eV_per_atom": 0.48, "unenhanced_sommerfeld_coefficient_mJ_per_K2_per_mol_of_atoms": 1.13, "density_g_per_cm3": 9.04, "volume_Å3_per_atom": 14.7, "magnetic_order": "none", "formation_energy_with_spin_orbit_eV_per_atom": -1.052, "band_gap_with_spin_orbit_eV": 0.0, "states_at_fermi_level_with_spin_orbit_per_eV_per_atom": 0.48, "dimensions_of_bonding": 3, "is_polar": false, "nearest_neighbours_Å": {"As–O": 1.87, "Bi–O": 2.18}, "neighbours": {"Bi": "7 O (3 at 2.18 to 2.23 and 4 at 2.53 to 2.82 Å)", "As": "6 O at 1.87 Å [AsO₆ octahedron]", "O1": "4 Bi (2 at 2.18 to 2.20 and 2 at 2.53 to 2.56 Å, the nearest two 129° apart)", "O2": "1 As at 1.87 Å and 3 Bi (1 at 2.23, 1 at 2.75 and 1 at 2.82 Å)"}, "shortest_distances_of_other_pairs_Å": {"Bi–Bi": 3.76}, "lowest_mixture_of_other_formulas": [{"formula": "Bi24O33(AsO4)2", "space_group": "P222", "share_of_atoms": 0.481, "formation_energy_eV_per_atom": -1.328, "structure_is_by_analogy": true}, {"formula": "Bi4O7", "space_group": "P-1", "share_of_atoms": 0.289, "formation_energy_eV_per_atom": -1.197, "structure_is_from": "the Materials Project"}, {"formula": "BiAsO4", "space_group": "I4_1/a", "share_of_atoms": 0.23, "formation_energy_eV_per_atom": -1.43, "structure_is_from": "the Materials Project"}], "energy_above_that_mixture_meV_per_atom": 111}, "notes_on_the_results": {"notes": ["Through its 7 O, Bi shares edges with 8 Bi and 1 As, and corners with 2 Bi and 1 As. Through its 6 O, As shares edges with 6 Bi, and corners with 6 Bi.", "No moments survive from a start with parallel spins.", "Its Fermi level lies about 0.2 eV below a gap of about 2.8 eV, with 1 hole between them for every 19 atoms."]}, "run_times": {"relaxation_and_ground_state": ["The learned potential PET-MAD, first guess at the structure, which DFT may not use (19 atoms): 15 s on 4 vCPUs (AMD EPYC).", "r²SCAN single point, 2 runs (19 atoms): 22 s (5×5×5 k-mesh, light settings) and 48 s (54 k-points, spin-polarised) on 4 vCPUs (Intel Xeon).", "r²SCAN single point, 2 runs (19 atoms): 5 s (5×5×5 k-mesh, spin-polarised, light settings) and 19 s (325 k-points) on 16 vCPUs.", "r²SCAN relaxation (19 atoms, 160 k-points, 8 steps): 13 s on 16 vCPUs (AMD EPYC).", "r²SCAN single point with band energies (19 atoms, 160 k-points, bands at 156 k-points): 10 s on 16 vCPUs (AMD EPYC).", "r²SCAN single point with density of states (19 atoms, 80 k-points, 640-point k-mesh for the density of states): 7 s on 16 vCPUs (AMD EPYC).", "r²SCAN+SOC single point with density of states (19 atoms, 80 k-points, 640-point k-mesh for the density of states): 32 s on 16 vCPUs (AMD EPYC).", "Together these used 29 vCPU-minutes."]}}